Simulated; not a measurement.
{"series": "Selective deposition: a molecule's loss from a layer of HexSH [hexanethiol] on each surface, by H₂O [water]", "what_changes": "the surface", "about": "These values are gathered from the members' own records, and the series may have further members that aren't given here. A pair of members is compared in the methods that have both. The methods disagree on it if two put it in opposite orders, each by more than any stated margin, and it's otherwise too close to tell if one is within that margin. Signs are counted likewise. A percentage is null where the mean size is within the margin. Agreement between methods doesn't show that they're right.", "quantities": [{"quantity": "the energy of the fastest reaction's top, from the reactants, in eV", "methods_and_checks": ["Each member is the first loss from one small, full layer, of a molecule from its better-held half (or of the nearest pairs, for a disulfide). A molecule's going back as it came is left out of the losses by heat. Which sorts were searched depends on what lies near those molecules, such as a proton of the face's, so a difference between members may be their packings' doing. A lower path, or another reaction altogether, may exist. Plane-wave PAW DFT on slabs in the DFT code. Learned potentials proposed the structures, r²SCAN+rVV10 converged them, and any other method is a single point on those. Energies have no zero-point terms. The fastest of the searched reactions is taken for each member, by transition-state theory at 250 °C and 10 Pa, so its sort can change along the series. No rate can exceed the gas's collisions with a site. A star marks what is bound to the surface, and an amorphous face is one small patch, whose sites may not be typical. A product can fall back until its by-product leaves, or until a further step uses it up, which is assumed to take a second. An H atom that splits off an arriving molecule on a metal is assumed not to return. This method's transition states missed our check against measurements: r²SCAN+rVV10 put 18 of 19, mostly of small molecules on silicon and metals, lower against the gas than experiments do, and was off by 0.38 eV on average (76% of their mean size, or 3.7 decades in a rate at 250 °C), and rev-vdW-DF2 by 0.30 eV (59%). A second check judged r²SCAN+rVV10's mean errors by pass marks that we fixed beforehand. Its measurements are mostly of small molecules, and its desorptions mostly of weakly bound ones, near 200 K. The 55 free-energy barriers to desorption from metals were 22% off, mostly too high, which passes, but is no better than guessing one value for all (rev-vdW-DF2 was 30% off, mostly too low, and misses). Without Au and Ag r²SCAN+rVV10's error is 32%, which would miss. The 31 on bare oxides and graphite were 18% off, which passes (rev-vdW-DF2 was 29% off, and misses). The 20 prefactors of desorption were 1.5 decades off, mostly too high, which only just passes, but is no better than guessing one value for all. The 16 free-energy barriers to a first reaction on metals were 26% off, mostly too low, which misses (rev-vdW-DF2 was 26% off, mostly too low, and misses). The 14 free-energy barriers to a layer's decomposition on metals were 51% off, mostly too high, which misses, and is no better than guessing one value for all (rev-vdW-DF2 was 50% off, and misses). The worst was four times too high, in a perfect layer that left its fragments no free site, and 3 more layers gave no value. The 10 chances that a precursor reacts at a collision were 4.2 decades off, too high in 8, which misses, and is no better than guessing one value for all (rev-vdW-DF2 was 4.0 decades off, too high in 8, and misses). About half of those references are our estimates from the dose that saturates a face, whereas the calculation is for its best site. The 12 chances that H₂ or CH₄ reacts at a collision with a metal were 1.6 decades off, too high in 12, which passes (rev-vdW-DF2 was 1.0 decades off, too high in 10, and passes). The 43 full layers' densities were 27% off, which misses. On metals the outcome was right for 42 of 43 molecules that react on heating, and 18 of 27 that leave whole, which misses. Another 5 of its slowest cases hadn't ended. No rate was checked for a precursor of Mo, Ru or Hf, on a native oxide, or for any precursor on a layer. These are calculated steps on ideal slabs, and no forecast of whether or where a film grows, even where the methods agree. A rule that we built on such steps called 22 of 50 published cases of selective deposition rightly (44%), where always saying “no selectivity” gets 25."], "members": [{"member": "amorphous HfO₂ with 6.7 OH per nm²", "note": "C₆H₁₃S* + H₂O → HexSH + OH*. The layer is crowded, in that its weakest molecule gains 0.8 eV less than a lone one in r²SCAN+rVV10. Any one molecule's loss can relieve that, so a fast loss may only thin the layer. ", "r²SCAN+rVV10": 0.32, "rev-vdW-DF2": 0.38, "optB88-vdW": 0.31, "HSE06-D3(BJ)": 0.46, "ωB97M-V": 0.42}, {"member": "bare Cu(111)", "note": "C₆H₁₃S* + H₂O → HexSH + OH*. In r²SCAN+rVV10 its products lie 0.70 eV above that top, which can matter more to its rate. Its cell is the wider one.", "r²SCAN+rVV10": 1.18, "rev-vdW-DF2": 1.22, "optB88-vdW": 1.15}]}, {"quantity": "the fastest reaction's barrier from the bound molecule, in eV"}, {"quantity": "the fastest reaction's effective free-energy barrier G at 250 °C and 10 Pa, in eV, such that its rate for a site is (kT/h) exp(−G/kT)"}]}